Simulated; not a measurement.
{"formula": "In3GaF6", "space_group": "Fmmm", "property": "effective masses", "method": {"name": "r²SCAN without spin–orbit coupling or phonons, as the bare bands' conductivity masses, averaged over each edge's carriers at 300 K", "program": "The DFT code and BoltzTraP2 26.3.1", "known_error": "In our tests against HSE06 with spin–orbit coupling, r²SCAN's mean masses were 8% off for the electrons of 12 semiconductors and 13% off for the holes of nine, which were mostly too light."}, "notes": ["A carrier's mass is the harmonic mean over directions.", "The distance to the next band is the least at one k-point, among the states within 0.1 eV of the edge.", "Spin–orbit coupling on its heavy atoms can change the masses markedly.", "Values are capped at 50 mₑ. A heavier mass is only rough, and the interpolation's noise can make it far too light.", "Coordinates of k are in the reciprocal axes of the conventional cell.", "The remaining notes are on the crystal's structure and ground state.", "The gap of a halide in r²SCAN is typically 25 to 35% too narrow, by our tests."], "caution": "Some of these results are doubtful; see the notes after them.", "structure": {"cell": {"a": 7.45, "b": 8.954, "c": 10.651}, "sites": [["In", "4a", 0, 0, 0], ["In", "8f", 0.25, 0.25, 0.25], ["Ga", "4b", 0, 0, 0.5], ["F", "8h", 0, 0.2887, 0], ["F", "16n", 0.1813, 0, 0.3739]], "relaxed_in": "r²SCAN", "starting_structure": "a calculated one from the Alexandria database"}, "values": {"electron_mass_mₑ": 0.39, "electron_masses_by_direction_mₑ": {"along a": 0.16, "along c": 1.1, "along b": 3.1}, "electron_density_of_states_mass_mₑ": 1.2, "effective_density_of_conduction_states_at_300_K_per_cm3": 3.4e+19, "conduction_bottom_at": "near k = (0, 0.27, 1)", "distance_to_the_next_conduction_band_eV": 1.81, "hole_mass_mₑ": 0.68, "hole_masses_by_direction_mₑ": {"along a": 0.3, "along b": 0.9, "along c": "over 50"}, "hole_density_of_states_mass_mₑ": 2.6, "effective_density_of_valence_states_at_300_K_per_cm3": 1e+20, "valence_top_at": "Γ", "distance_to_the_next_valence_band_eV": 0.14}, "ground_state": {"method": "r²SCAN", "program": "dft", "energy_above_hull_meV_per_atom": 96, "magnetic_order": "none"}, "notes_on_the_results": {"notes": ["Holes, whose edge lies at Γ: 0.30 mₑ along a, 0.90 along b and over 88 along c, with a harmonic mean of 0.68. Their density-of-states mass, with all bands and valleys, is 2.56 mₑ. At the edge's own wavevector, the next band lies 0.21 eV lower. Among the states within 0.1 eV of the edge, that vertical distance falls to about 0.14 eV.", "HSE06 puts the valence top at zone-boundary point k = (0, 0, 1), so the holes' masses may differ from these."]}, "run_times": {"this_property": ["r²SCAN single point with band energies, 2 runs (10 atoms, 4×4×4 k-mesh): 8 s (bands at 2 k-points) and 12 s (bands at 58 k-points) on 4 vCPUs (AMD EPYC).", "r²SCAN single point with band energies, 5 runs (10 atoms, 4×4×4 k-mesh): from 8 s (bands at 251 k-points) to 14 s (bands at 266 k-points) on 16 vCPUs (AMD EPYC), summing to 48 s.", "BoltzTraP2, band interpolation and Boltzmann transport (10 atoms, 3 bands, 798 irreducible k-points): 32 s on 4 vCPUs (AMD EPYC).", "Together these used 16 vCPU-minutes."]}}